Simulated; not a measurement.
{"material": "amorphous SiO₂/largely crystalline HfO₂ with an oxide layer of 75% Th and 25% Ba", "family": "dipole layers between amorphous silica and largely crystalline hafnia", "design": {"dopant": "Th", "codopant": "Ba", "share": 25}, "added_cations_1e14_per_cm2": {"Ba": 1.81, "Th": 5.44}, "method": "Learned potentials made this structure. NEP89 quenched the two films, and PET-MAD relaxed them, and then, with every mass set to 25 u, melted the middle of the stack at 5000 K, held it at 3200 K for 4.5 ps, cooled it to 1400 K in 9 ps and then to 100 K, and relaxed it. r²SCAN at 500 eV (PAW, Γ point, dipole correction) then relaxed it for up to 12 steps, towards 0.12 eV/Å. Atoms tagged 0 stayed where the potentials put them, and those tagged 2 moved as one body. The undoped stacks' and crystalline oxides' values were calculated beforehand in the DFT code, with the same PAW files. A threshold shift is the vacuum step of a blank, which is the same stack with a layer of HfO₂, less this stack's.", "check_against_measurements": "This method missed its check: for six elements, differences between mean shifts were 0.32 V off, where 0.25 was allowed and predicting no change gives 0.44. That supports a large change's direction, and not its size. The other quantities are unchecked. No measured shift was compared for Ba. No measured shift was compared for Th.", "limits": "There is no silicon channel, gate metal or fixed charge, and the layer was put at the interface by hand. The potentials have no explicit long-range electrostatics. PET-MAD's energies favour large dipoles more than r²SCAN's do, so it probably exaggerates differences between layers. The slab's free faces can set its gap. The melt's height is fixed by an assumed volume for each oxide, which the added thickness mostly repeats.", "note": "This is one small glass. Its step scatters from glass to glass by 0.6 to 1.2 V, depending on the layer, so only the mean of many is a prediction. A state's shares are as the DFT code divides it among the atoms, and another division would give other shares.", "zero_of_the_shifts": "The blank only adds HfO₂ to HfO₂, which should shift nothing, yet its vacuum step lies 0.26 ± 0.05 V from that of the stack with no layer, for an unknown cause. So the zero of these shifts is unsure by about that much, and those from the blank were mostly more negative than the measured ones.", "threshold_shift_of_all_cells_V": {"mean": -0.793, "standard_error": 0.072, "cells": 128, "mean_from_the_stack_with_no_layer": -0.529}, "r2SCAN": {"vacuum_step_hafnia_less_silica_eV": 1.422, "slab_gap_eV": 2.662, "highest_filled_state_shares": {"O": 0.95, "Si": 0.02, "Hf": 0.01, "Th": 0.01, "Ba": 0.01}, "lowest_empty_state_shares": {"O": 0.66, "Si": 0.32, "Hf": 0.0, "Th": 0.01, "Ba": 0.01}, "threshold_shift_V": -2.84, "largest_force_left_eV_per_angstrom": 0.108, "dopants": {"Ba": {"effective_coordination_number": 4.98, "oxygen_bond_angstrom": 2.691, "share_of_its_oxygens_on_Si": 0.55, "share_of_its_oxygens_on_Hf": 0.36}, "Th": {"effective_coordination_number": 5.62, "oxygen_bond_angstrom": 2.328, "share_of_its_oxygens_on_Si": 0.38, "share_of_its_oxygens_on_Hf": 0.58}}, "Si_O_Si_bridges": 41, "oxygens_on_one_Si": 14, "O_O_bonds": 0}, "structure_from_the_learned_potentials": {"cell_angstrom": [10.5, 10.5, 30.0], "elements": "O O O O O O Si O O O O O Si Si O O Si O O Si O O Si Si O O O Si O Si Si O O O O O Si O O O Si O O Si Si Si O Si Si Si Si Si O O Si Si O O O O O Si O O Si O O O O O O O Hf O Hf Hf O Hf Hf Hf O Hf O O O O O O O Hf Hf O Hf Hf O O O O Hf O O O Hf O O O O Hf O O O O O Hf O O O Hf Hf Hf O Hf O O O Hf Hf O O O O O O O O O O Hf Hf O O O Hf O O O Th O O O O O O O O Ba O O Th Th Th Ba O Th Th O", "tags": "1101110100001111010000111111010101100110101000101111100111111001100000012111212122221221212121112122112121121112211121111222212211221222212111221111111111111111111111", "positions_angstrom": [[3.609, 3.67, 11.641], [1.758, 2.283, 12.776], [5.738, 10.232, 6.398], [2.776, 8.217, 11.575], [2.873, 3.106, 16.376], [4.012, 0.066, 10.843], [6.43, 6.566, 7.626], [8.165, 8.369, 12.808], [1.25, 0.537, 7.511], [0.655, 1.933, 5.39], [3.642, 8.702, 6.836], [6.142, 5.999, 9.148], [5.011, 4.456, 11.855], [5.191, 6.93, 10.112], [10.048, 1.326, 9.191], [4.913, 9.568, 13.007], [0.728, 7.141, 8.027], [2.238, 1.768, 9.575], [9.621, 7.134, 5.48], [8.644, 1.46, 8.365], [10.139, 5.967, 7.784], [3.02, 0.403, 5.718], [8.244, 4.203, 18.206], [8.189, 2.703, 13.923], [0.872, 4.926, 16.058], [7.802, 2.161, 12.316], [0.923, 4.537, 11.975], [9.672, 7.808, 12.766], [0.461, 9.756, 5.285], [3.54, 9.582, 12.075], [0.999, 1.764, 8.547], [4.675, 5.935, 11.268], [2.16, 6.698, 7.374], [1.01, 7.283, 9.618], [6.183, 3.721, 10.996], [4.944, 6.432, 6.911], [1.363, 0.512, 5.894], [7.722, 2.184, 9.558], [4.109, 1.486, 13.842], [7.773, 0.113, 8.139], [3.049, 0.339, 9.563], [8.379, 9.39, 5.968], [8.925, 4.097, 10.933], [7.14, 9.61, 7.025], [4.124, 10.233, 6.775], [3.674, 7.267, 7.546], [4.986, 5.655, 16.943], [10.28, 2.947, 6.375], [2.267, 3.801, 12.572], [2.457, 1.179, 13.703], [1.395, 8.45, 10.662], [7.665, 3.083, 10.94], [9.514, 6.259, 12.24], [0.056, 8.493, 7.431], [9.87, 8.713, 5.978], [5.009, 0.162, 14.344], [0.084, 8.632, 11.61], [2.762, 4.546, 13.901], [8.704, 0.214, 17.391], [2.362, 10.262, 12.927], [9.253, 3.935, 13.524], [9.252, 5.818, 6.428], [8.962, 2.128, 6.913], [5.882, 8.102, 10.939], [9.806, 4.686, 12.186], [9.746, 4.379, 5.784], [3.961, 7.389, 9.142], [6.796, 8.162, 7.689], [7.65, 5.815, 6.833], [4.055, 0.388, 8.269], [0.745, 3.134, 7.691], [1.849, 9.736, 9.748], [5.18, 6.672, 23.185], [1.615, 4.1, 20.551], [7.205, 1.229, 16.507], [0.022, 2.856, 20.422], [5.179, 2.788, 24.658], [7.065, 7.982, 20.507], [3.429, 4.084, 24.288], [3.235, 1.105, 16.725], [1.68, 2.789, 24.661], [6.931, 9.335, 24.286], [10.43, 0.305, 22.9], [6.929, 2.834, 22.704], [0.153, 6.878, 18.776], [5.182, 8.04, 24.656], [5.179, 10.48, 24.71], [6.686, 9.894, 20.233], [3.427, 2.833, 22.703], [3.26, 8.056, 20.612], [3.43, 9.334, 24.286], [10.421, 0.979, 19.606], [6.927, 4.084, 24.288], [1.959, 0.355, 19.419], [5.218, 1.943, 16.616], [1.868, 1.626, 21.032], [3.43, 0.306, 22.896], [6.457, 7.288, 18.716], [8.677, 6.67, 23.186], [10.433, 8.085, 22.7], [1.417, 9.082, 20.115], [6.091, 10.055, 17.466], [10.43, 9.332, 24.287], [8.513, 1.679, 21.077], [3.431, 5.557, 22.899], [3.649, 7.09, 18.901], [5.223, 1.722, 20.986], [1.679, 6.67, 23.184], [6.506, 7.721, 15.391], [8.76, 5.472, 17.461], [5.236, 4.292, 20.798], [8.68, 8.039, 24.657], [8.679, 10.481, 24.715], [6.833, 2.983, 20.53], [3.596, 4.418, 18.902], [1.702, 6.784, 21.1], [10.43, 2.832, 22.706], [8.498, 0.338, 19.394], [10.423, 7.718, 20.502], [3.448, 3.151, 20.535], [0.434, 3.426, 18.412], [5.181, 1.421, 23.185], [3.431, 8.084, 22.701], [1.679, 5.23, 24.711], [5.179, 5.23, 24.713], [5.196, 5.634, 19.163], [1.679, 1.42, 23.188], [8.681, 2.79, 24.661], [8.931, 8.901, 19.692], [6.661, 4.25, 18.707], [8.676, 5.23, 24.714], [6.928, 5.556, 22.898], [3.563, 1.758, 18.962], [6.933, 8.085, 22.7], [1.679, 8.039, 24.655], [6.932, 0.308, 22.898], [1.68, 10.48, 24.713], [5.18, 0.352, 19.191], [10.428, 4.084, 24.29], [2.378, 7.201, 16.64], [5.198, 7.03, 20.997], [8.641, 6.8, 21.097], [8.681, 1.422, 23.189], [10.427, 5.557, 22.9], [4.04, 10.036, 15.459], [8.772, 3.842, 19.781], [1.793, 6.52, 14.763], [6.892, 3.075, 14.795], [6.546, 0.334, 14.647], [1.393, 0.989, 17.555], [5.538, 4.848, 13.331], [8.426, 2.895, 17.208], [4.016, 7.239, 14.436], [6.875, 1.633, 18.929], [1.769, 1.106, 15.119], [7.328, 10.135, 11.259], [3.857, 9.906, 20.417], [10.471, 7.781, 14.153], [4.65, 8.105, 16.854], [1.672, 5.423, 18.296], [0.231, 2.64, 16.384], [8.703, 7.855, 16.99], [9.002, 1.688, 14.868], [5.961, 7.218, 13.457], [4.793, 3.933, 15.604], [3.5, 9.97, 17.986]]}, "structure_after_r2SCAN": {"cell_angstrom": [10.5, 10.5, 30.0], "elements": "O O O O O O Si O O O O O Si Si O O Si O O Si O O Si Si O O O Si O Si Si O O O O O Si O O O Si O O Si Si Si O Si Si Si Si Si O O Si Si O O O O O Si O O Si O O O O O O O Hf O Hf Hf O Hf Hf Hf O Hf O O O O O O O Hf Hf O Hf Hf O O O O Hf O O O Hf O O O O Hf O O O O O Hf O O O Hf Hf Hf O Hf O O O Hf Hf O O O O O O O O O O Hf Hf O O O Hf O O O Th O O O O O O O O Ba O O Th Th Th Ba O Th Th O", "tags": "1101110100001111010000111111010101100110101000101111100111111001100000012111212122221221212121112122112121121112211121111222212211221222212111221111111111111111111111", "positions_angstrom": [[3.66, 3.594, 11.542], [1.811, 2.218, 12.725], [5.738, 10.232, 6.398], [2.825, 8.171, 11.521], [2.984, 3.019, 16.317], [4.055, 0.041, 10.822], [6.43, 6.566, 7.626], [8.221, 8.28, 12.785], [1.25, 0.537, 7.511], [0.655, 1.933, 5.39], [3.642, 8.702, 6.836], [6.142, 5.999, 9.148], [5.038, 4.413, 11.799], [5.19, 6.929, 10.118], [10.052, 1.319, 9.179], [4.965, 9.505, 12.969], [0.728, 7.141, 8.027], [2.245, 1.766, 9.561], [9.621, 7.134, 5.48], [8.644, 1.46, 8.365], [10.139, 5.967, 7.784], [3.02, 0.403, 5.718], [8.326, 4.069, 18.123], [8.306, 2.72, 13.867], [0.993, 4.839, 16.034], [7.87, 2.201, 12.262], [1.002, 4.472, 11.863], [9.738, 7.751, 12.727], [0.461, 9.756, 5.285], [3.603, 9.522, 12.039], [0.999, 1.764, 8.547], [4.672, 5.901, 11.242], [2.16, 6.698, 7.374], [1.006, 7.3, 9.608], [6.236, 3.749, 10.917], [4.944, 6.432, 6.911], [1.363, 0.512, 5.894], [7.724, 2.206, 9.508], [4.181, 1.417, 13.756], [7.773, 0.113, 8.139], [3.066, 0.34, 9.574], [8.379, 9.39, 5.968], [8.999, 4.083, 10.827], [7.14, 9.61, 7.025], [4.124, 10.233, 6.775], [3.674, 7.267, 7.546], [5.04, 5.594, 16.9], [10.28, 2.947, 6.375], [2.326, 3.73, 12.489], [2.526, 1.115, 13.649], [1.427, 8.453, 10.66], [7.712, 3.106, 10.889], [9.648, 6.259, 12.05], [0.056, 8.493, 7.431], [9.87, 8.713, 5.978], [5.089, 0.111, 14.295], [0.139, 8.656, 11.624], [2.825, 4.466, 13.814], [8.79, 0.06, 17.323], [2.411, 10.206, 12.861], [9.311, 3.997, 13.427], [9.252, 5.818, 6.428], [8.962, 2.128, 6.913], [5.889, 8.1, 10.924], [9.892, 4.682, 12.069], [9.746, 4.379, 5.784], [3.961, 7.389, 9.142], [6.796, 8.162, 7.689], [7.65, 5.815, 6.833], [4.055, 0.388, 8.269], [0.745, 3.134, 7.691], [1.869, 9.736, 9.737], [5.292, 6.542, 23.114], [1.733, 3.968, 20.496], [7.295, 1.105, 16.506], [0.132, 2.731, 20.354], [5.291, 2.658, 24.588], [7.181, 7.865, 20.45], [3.542, 3.954, 24.218], [3.346, 1.023, 16.694], [1.792, 2.659, 24.59], [7.043, 9.205, 24.215], [10.542, 0.175, 22.829], [7.042, 2.704, 22.633], [0.198, 6.719, 18.723], [5.294, 7.91, 24.586], [5.292, 10.35, 24.64], [6.806, 9.775, 20.168], [3.54, 2.703, 22.633], [3.364, 7.934, 20.562], [3.542, 9.205, 24.215], [10.528, 0.86, 19.534], [7.04, 3.954, 24.218], [2.056, 0.223, 19.352], [5.317, 1.847, 16.504], [1.977, 1.499, 20.953], [3.542, 0.176, 22.826], [6.566, 7.179, 18.659], [8.79, 6.54, 23.116], [10.545, 7.955, 22.629], [1.526, 8.945, 20.031], [6.161, 9.97, 17.395], [10.542, 9.202, 24.217], [8.622, 1.562, 20.998], [3.543, 5.427, 22.829], [3.758, 6.969, 18.852], [5.338, 1.593, 20.905], [1.792, 6.54, 23.113], [6.575, 7.669, 15.352], [8.788, 5.322, 17.321], [5.371, 4.168, 20.762], [8.792, 7.909, 24.587], [8.792, 10.351, 24.645], [6.948, 2.856, 20.466], [3.731, 4.293, 18.874], [1.812, 6.645, 21.004], [10.543, 2.702, 22.636], [8.615, 0.213, 19.334], [10.527, 7.588, 20.438], [3.567, 3.017, 20.484], [0.531, 3.345, 18.363], [5.293, 1.291, 23.115], [3.543, 7.954, 22.631], [1.792, 5.1, 24.641], [5.292, 5.1, 24.642], [5.318, 5.517, 19.137], [1.792, 1.29, 23.117], [8.793, 2.66, 24.59], [9.047, 8.786, 19.644], [6.742, 4.113, 18.614], [8.788, 5.1, 24.644], [7.04, 5.426, 22.828], [3.679, 1.635, 18.888], [7.046, 7.955, 22.63], [1.792, 7.909, 24.584], [7.044, 0.178, 22.828], [1.793, 10.35, 24.643], [5.286, 0.227, 19.161], [10.541, 3.954, 24.22], [2.438, 7.132, 16.611], [5.311, 6.903, 20.932], [8.747, 6.672, 21.025], [8.794, 1.292, 23.119], [10.54, 5.427, 22.83], [4.144, 9.97, 15.404], [8.861, 3.723, 19.694], [1.868, 6.409, 14.745], [7.03, 3.084, 14.758], [6.64, 0.304, 14.517], [1.502, 0.904, 17.5], [5.581, 4.762, 13.271], [8.537, 2.738, 17.154], [4.08, 7.145, 14.397], [6.984, 1.501, 18.836], [1.871, 1.02, 15.072], [7.348, 10.166, 11.476], [3.957, 9.779, 20.359], [10.496, 7.653, 14.126], [4.71, 7.997, 16.827], [1.808, 5.331, 18.299], [0.352, 2.564, 16.337], [8.822, 7.731, 16.939], [9.177, 1.674, 14.708], [6.02, 7.137, 13.443], [4.897, 3.867, 15.587], [3.589, 9.851, 17.926]]}, "run_times": ["melt and quench of 2 cells with the learned potential PET-MAD, 64 runs (166 atoms): 2,287 to 4,981 s each on 4 vCPUs (AMD EPYC, Intel Xeon).", "r²SCAN relaxation, 128 runs (166 atoms): 161 to 1,592 s each on 16 vCPUs (AMD EPYC, Intel Xeon).", "HSE06 single point, 4 runs (166 atoms): 442 to 631 s each on 16 vCPUs (AMD EPYC)."]}